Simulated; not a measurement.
{"formula": "Na2SnTeO6", "space_group": "P2_1/c", "property": "Seebeck coefficient against doping and temperature", "of": {"carriers": "holes"}, "method": {"name": "Boltzmann equation at a constant relaxation time, on r²SCAN's bands with spin–orbit coupling", "program": "The DFT code and BoltzTraP2 26.3.1", "known_error": "In our only tests with gaps over 1 eV in r²SCAN, on three oxides and TiCoSb, whose gaps reach 2.2 eV, it fell short of all 14 measured coefficients, typically by a third."}, "notes": ["BoltzTraP2 interpolated the bands from 198 k-points that symmetry leaves distinct, and misses further points near the edges by about 1 meV.", "Each mass is that of one parabolic band with as many holes and the same conductivity or Seebeck coefficient.", "The values without an axis are for grains of all orientations side by side. In so low a symmetry the axes are the conductivity's principal ones, which are found anew at each doping and temperature.", "While one sign of carrier conducts, the coefficient depends on how the relaxation time changes with energy, and not on its length. The second set of values has scattering in proportion to the density of states, which in doped crystals missed measurements by more, nearly always falling short, and sometimes had the wrong sign.", "Doping only moves the Fermi level in the static crystal's bands, which is crude at 10²¹ per cm³. Phonon drag and polarons are left out, and whether the crystal can be so doped or so heated isn't calculated.", "The remaining notes are on the crystal's structure and ground state.", "A real form can lie above another if it is made at high pressure or temperature. DFT can also misrank two forms, as r²SCAN puts rutile above anatase, and hcp Co above bcc.", "The gap of an oxide of Zn, Cd, In or tetravalent Sn in r²SCAN is often half the real one."], "caution": "Some of these results are doubtful; see the notes after them.", "structure": {"cell": {"a": 5.405, "b": 5.483, "c": 9.41, "beta": 125.07}, "sites": [["Na", "4e", 0.2406, 0.0409, 0.7498], ["Sn", "2a", 0, 0, 0], ["Te", "2d", 0.5, 0, 0.5], ["O", "4e", 0.1664, 0.1966, 0.4547], ["O", "4e", 0.2601, 0.7131, 0.4526], ["O", "4e", 0.3487, 0.0251, 0.2589]], "relaxed_in": "r²SCAN", "starting_structure": "a measured one from the Crystallography Open Database"}, "values": {"net_doping_per_cm3": [1e+18, 1e+19, 1e+20, 1e+21], "seebeck_coefficient_microvolt_per_K": {"300 K": [760, 562, 365, 176], "600 K": [833, 635, 436, 240], "900 K": [865, 667, 468, 270]}, "seebeck_coefficient_with_scattering_by_density_of_states_microvolt_per_K": {"300 K": [700, 502, 307, 126], "600 K": [784, 585, 387, 194], "900 K": [829, 631, 432, 236]}, "seebeck_coefficient_by_axis_microvolt_per_K": {"best conducting": {"300 K": [756, 558, 361, 174], "600 K": [833, 634, 436, 240], "900 K": [862, 664, 466, 267]}, "second": {"300 K": [762, 564, 366, 173], "600 K": [834, 635, 437, 241], "900 K": [869, 671, 472, 274]}, "third": {"300 K": [767, 569, 371, 182], "600 K": [833, 635, 436, 239], "900 K": [865, 667, 468, 270]}}, "conductivity_over_relaxation_time_1e18_per_ohm_m_s": {"300 K": [0.0062, 0.062, 0.62, 6.1], "600 K": [0.0052, 0.052, 0.52, 5.0], "900 K": [0.0041, 0.041, 0.41, 4.0]}, "conductivity_over_relaxation_time_by_axis_1e18_per_ohm_m_s": {"best conducting": {"300 K": [0.0083, 0.083, 0.83, 8.1], "600 K": [0.0069, 0.069, 0.69, 6.6], "900 K": [0.0055, 0.055, 0.54, 5.3]}, "second": {"300 K": [0.0056, 0.056, 0.56, 5.6], "600 K": [0.0047, 0.047, 0.47, 4.5], "900 K": [0.0038, 0.038, 0.38, 3.6]}, "third": {"300 K": [0.0046, 0.046, 0.46, 4.7], "600 K": [0.004, 0.04, 0.4, 3.9], "900 K": [0.0032, 0.032, 0.32, 3.1]}}, "fermi_level_below_the_valence_band_top_eV": {"300 K": [-0.16, -0.1, -0.04, 0.03], "600 K": [-0.38, -0.26, -0.14, -0.01], "900 K": [-0.63, -0.45, -0.27, -0.08]}, "conductivity_mass_in_electron_masses": {"300 K": [4.6, 4.6, 4.6, 4.6], "600 K": [5.4, 5.4, 5.4, 5.6], "900 K": [6.8, 6.8, 6.8, 7.1]}, "seebeck_mass_in_electron_masses": {"300 K": [7.9, 7.9, 7.9, 7.8], "600 K": [6.9, 6.9, 6.9, 6.7], "900 K": [5.9, 5.9, 5.9, 5.7]}, "highest_power_factor_over_relaxation_time_1e10_W_per_m_K2_s": {"300 K": 19, "600 K": 29, "900 K": 29}, "doping_at_that_power_factor_per_cm3": {"300 K": 1e+21, "600 K": 1e+21, "900 K": 1e+21}, "seebeck_coefficient_at_that_power_factor_microvolt_per_K": {"300 K": 176, "600 K": 240, "900 K": 270}, "gap_of_these_bands_eV": 2.08}, "ground_state": {"method": "r²SCAN", "program": "dft", "energy_above_hull_meV_per_atom": 43, "magnetic_order": "none"}, "notes_on_the_results": {"notes": ["The bands have a gap of 2.08 eV, against a gap of 2.07 eV without spin–orbit coupling.", "Within 0.3 eV of their top, the valence bands have maxima at Γ (one valley, shared by 2 bands), at the zone-boundary point k = (0.5, 0.5, −0.5) (one valley, shared by 2 bands, 0.10 eV lower) and at Γ (one valley, 0.11 eV lower). Here k is in the reciprocal axes of the conventional cell. Valleys with a barrier of under 15 meV between them count as one.", "The highest power factor is sought among the dopings of 10¹⁷ to 10²¹ per cm³ that give the coefficient the carriers' own sign, and leave the Fermi level within 0.5 eV of the gap. At 300, 600 and 900 K it is still rising at one of those limits.", "The remaining notes are on the crystal's structure and ground state.", "The crystal lies 43 meV per atom above another structure of this formula, one from our own calculations in space group R3."]}, "run_times": {"this_property": ["r²SCAN+SOC single point with band energies, 3 runs (20 atoms, 36 k-points): from 29 s (bands at 46 k-points) to 53 s (bands at 113 k-points) on 16 vCPUs (AMD EPYC), summing to 2.0 min.", "BoltzTraP2, band interpolation and Boltzmann transport (20 atoms, 16 bands, 198 irreducible k-points): 7 s on 4 vCPUs (AMD EPYC).", "BoltzTraP2, band interpolation and search for valleys (20 atoms, 16 bands, 198 irreducible k-points): 3 s on 4 vCPUs (AMD EPYC).", "Together these used 32 vCPU-minutes."]}}